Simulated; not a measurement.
{"step": "CHCHC* → CHC* + CH*", "face": "RuAl(100)", "about": "Part of a network of reactions for the thermal atomic layer deposition of RuAl on itself. The slab was cut from the crystal at rev-vdW-DF2's lattice (a = 2.993 Å), and is 8.8 Å thick, with its lowest 57% of atoms held and Al outermost. In rev-vdW-DF2 it had the lowest surface energy of 8 endings of 5 low-index faces that aren't polar, each in its smallest cell, at chemical potentials midway between those of the film's equilibria with its two neighbouring solids. In rev-vdW-DF2's tests of this slab with Cl, CO and an adatom, a finer k-mesh than the energies' moved an energy of adsorption by up to 0.02 eV (0.9%), a wider cell (where the site was the same) by 0.02 eV (0.9%), and more held layers by 0.02 eV (1.2%), where the percentages are of those energies' mean size.", "method": "Plane-wave PAW DFT in our DFT code. rev-vdW-DF2 made the structures and vibrations, from starts that learned potentials proposed, and r²SCAN+rVV10, optB88-vdW and RPBE are single points on those structures. optB88-vdW is close kin to rev-vdW-DF2, so their agreement shows little, and RPBE has no dispersion, so it binds large fragments too weakly. A star marks what is adsorbed. Each fragment is alone in its cell on a clean face, where a film that grows is crowded and rough. Energies are electronic, with no zero-point energy unless they say so. The slab is Al48Ru36, with its lowest 48 atoms held, in a cell of 1.07 nm² by 25 Å, with a dipole correction. Its k-mesh is 2×2 shifted for structures and 3×3 for energies, which are extrapolated from a Gaussian smearing of 0.2 eV. Each energy had a search for lower electronic states. rev-vdW-DF2's also tested for a magnet, and the other methods have spin only where it found one. Wavenumbers are with the slab held still, so by the reduced mass the stretch of a bond to one of its atoms is too low, by up to about half where that atom is much the lighter. Reactants and products are each at their lowest found, and apart, from runs that aren't among those timed here. Atoms count as bonded within 1.22 times the sum of their covalent radii plus 0.1 Å, and hollows of different stacking aren't told apart.", "search": "The learned potential PET-MAD began 18 scans and 40 guesses with the bonds half made, and refined the lowest, which it also tried at 24 other places. Another learned potential climbed from 32 copies of the lowest tops. DFT tried 2 of the lowest paths, and a lower one may exist. Moves between sites and conformers are taken to be faster than the step. One calculator jumped between all these structures, which is the likely cause of any warning on its trajectory's energy.", "known_errors": ["Against 15 barriers of small molecules on Ru, Rh, Ir and NiAl, derived from measurements (three are those of functionals that match molecular beams, one of them RPBE), the mean absolute error was 0.41 eV (46% of the mean size) in rev-vdW-DF2, 0.50 (55%) in r²SCAN+rVV10, 0.35 (39%) in optB88-vdW and 0.16 (18%) in RPBE. On average rev-vdW-DF2 put the 7 from the gas 0.56 eV (77%) too low, the 5 splittings on the surface 0.29 eV (31%) too low and the 3 recombinations 0.28 eV (22%) too high. In rev-vdW-DF2, 29 differences between them of over 0.2 eV (0.87 on average) were 58% off, and 86% had the right sign. So rev-vdW-DF2 missed our pass mark (0.2 eV and 25%, with differences under 50% off and 85% right in sign). RPBE met it. Trends between faces are barely tested. No measured case had a halogen, a precursor or a large ligand, or was on Mo or a silicide.", "A random 162 steps were searched again on PET-MAD alone, about three times as hard and from another seed. In rev-vdW-DF2 its top was over 0.1 eV lower (about 14% of a typical barrier) in 24, and that much higher in 11. Only 10 of the lower ones were converged saddles that lead to the products, and those were at most 0.5 eV lower.", "As a test of the program alone, VASP made r²SCAN+rVV10 single points on the same structures for 1099 steps of smaller fragments without spin. Its barriers differed from our DFT code's by a mean 0.004 eV (0.6% of their mean size), and by at most 0.03."], "outcome": "The top is a saddle that was converged on DFT's forces, with a negative curvature along its mode. DFT relaxations from its two sides gave the structures before and after it. Those could stop at 0.05 eV/Å, so either may be a shelf and no true minimum.", "top_above_the_reactants_eV": {"rev-vdW-DF2": 1.71, "r²SCAN+rVV10": 1.67, "optB88-vdW": 1.86, "RPBE": 1.83, "range": "0.19 eV, 11% of their mean size (0.19 eV without RPBE)"}, "reaction_energy_eV": {"rev-vdW-DF2": 1.02, "r²SCAN+rVV10": 1.02, "optB88-vdW": 1.08, "RPBE": 1.0, "range": "0.08 eV, 8% of their mean size (0.06 eV without RPBE)", "signs": "agree"}, "rates": {"about": "By transition-state theory, at kT/h over the highest in free energy of the top and the two sides, with no tunnelling, diffusion or count of equivalent paths. Where two fragments meet, a constant is per site, and is to be multiplied by both coverages. The adsorbate's atoms vibrate harmonically on a rigid slab, with imaginary modes and those under 50 cm⁻¹ raised to that, which understates the entropy of what is loosely bound.", "°C": [200, 300, 400], "forward": {"rev-vdW-DF2_zero_point_change_to_the_top_eV": -0.15, "rev-vdW-DF2_prefactor_over_the_top_at_300_°C_per_s": "1.5e+13", "log10_rate_constant_per_s": {"rev-vdW-DF2": [-3.6, -0.6, 1.6], "r²SCAN+rVV10": [-3.2, -0.2, 1.9], "optB88-vdW": [-5.2, -1.9, 0.4], "RPBE": [-4.8, -1.6, 0.7], "range": [2.0, 1.7, 1.5], "range_without_RPBE": [2.0, 1.7, 1.5]}}, "backward": {"rev-vdW-DF2_zero_point_change_to_the_top_eV": -0.01, "rev-vdW-DF2_prefactor_over_the_top_at_300_°C_per_s": "4.4e+12", "log10_rate_constant_per_s": {"rev-vdW-DF2": [5.4, 6.7, 7.6], "r²SCAN+rVV10": [5.8, 7.0, 7.9], "optB88-vdW": [4.4, 5.9, 6.9], "RPBE": [4.0, 5.5, 6.6], "range": [1.8, 1.5, 1.3], "range_without_RPBE": [1.4, 1.1, 1.0]}}}, "in_rev-vdW-DF2": {"apart": {"CHCHC*": "C to 2 Al and 1 Ru; C to 2 Al", "CH*": "C to 4 Al and 1 Ru", "CHC*": "C to 4 Al and 1 Ru; C to 1 Al"}, "along_the_path": {"before": {"eV_against_the_top_on_the_structures_mesh": -1.4, "parting_C2–C4_Å": 1.45, "bonded": "C to 4 Al and 1 Ru; C to 2 Al; C to 2 Al and 1 Ru"}, "top": {"eV_against_the_top_on_the_structures_mesh": 0.0, "parting_C2–C4_Å": 2.24, "bonded": "C to 4 Al and 1 Ru (×2); C to 2 Al"}, "after": {"eV_against_the_top_on_the_structures_mesh": -0.62, "parting_C2–C4_Å": 3.26, "bonded": "C to 4 Al and 1 Ru (×2); C to 2 Al"}}, "at_the_top": {"bonds_to_the_slab_Å": {"C1–Al(s)": [2.04, 2.19, 2.42, 2.42], "C1–Ru(s)": [2.17], "C2–Al(s)": [2.1, 2.34], "C4–Al(s)": [2.1, 2.14, 2.32, 2.34], "C4–Ru(s)": [2.19]}, "own_bonds_Å": {"C1–C2": 1.38, "C2–H3": 1.09, "C4–H5": 1.11}, "bader_charge_e": -3.4, "bader_charges_e": {"C1": -1.27, "C2": -0.63, "H3": 0.05, "C4": -1.55, "H5": -0.0}, "work_function_eV": {"clean": 3.36, "with_it": 3.56}, "d_band_centre_of_the_bonded_atoms_when_clean_eV": -1.24, "largest_move_of_a_slab_atom_Å": 0.16, "wavenumbers_cm-1": "297i 191 255 307 323 378 416 491 588 723 806 968 1246 2845 3040", "structure_Å": "C1 0.00 0.00 0.85; C2 0.89 0.65 1.67; H3 0.81 0.86 2.75; C4 1.81 2.52 0.86; H5 2.46 2.55 1.76; Ru(s) 0.23 -0.09 -1.31; Al(s) -0.14 2.06 0.11; Al(s) 2.30 0.34 0.15; Al(s) -1.83 -0.55 0.13; Al(s) 0.61 -2.18 0.00; Ru(s) 1.90 2.38 -1.33; Al(s) 1.43 4.44 0.09; Al(s) 3.95 2.79 0.00"}}, "run_times": ["a search for a fragment's poses with the learned potential PET-MAD (89 atoms): 347 s on 16 vCPUs (AMD EPYC).", "a search for a step's saddles with the learned potential PET-MAD (89 atoms): 459 s on 16 vCPUs (AMD EPYC).", "rev-vdW-DF2 search for a saddle and its ends in our DFT code, with the learned potential PET-MAD choosing the steps, 2 runs (89 atoms): 501 to 645 s each on 16 vCPUs (AMD EPYC).", "rev-vdW-DF2 relaxation of a slab in our DFT code (84 atoms): 28 s on 16 vCPUs (AMD EPYC).", "rev-vdW-DF2 single point on a slab in our DFT code, with a search for lower electronic states, 3 runs (84 to 89 atoms): 19 to 271 s each on 16 vCPUs (AMD EPYC).", "r²SCAN+rVV10 single point on a slab in our DFT code, with a search for lower electronic states, 2 runs (84 to 89 atoms): 89 to 139 s each on 16 vCPUs (AMD EPYC).", "optB88-vdW single point on a slab in our DFT code, with a search for lower electronic states, 2 runs (84 to 89 atoms): 42 to 60 s each on 16 vCPUs (AMD EPYC).", "RPBE single point on a slab in our DFT code, with a search for lower electronic states, 2 runs (84 to 89 atoms): 21 to 40 s each on 16 vCPUs (AMD EPYC).", "searches for saddles and their ends with a learned potential, and not DFT (89 atoms): 14 s on one shared H100.", "rev-vdW-DF2 force constants of an adsorbate by finite differences in our DFT code (89 atoms): 506 s on 16 vCPUs (AMD EPYC)."]}